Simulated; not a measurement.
{"formula": "Sc4AuGeC", "space_group": "Cmcm", "property": "electric field gradients and quadrupole couplings", "method": {"name": "r²SCAN", "program": "dft", "known_error": "These runs use's own PAW data, which differ from the ground state's."}, "notes": ["The gradients are for atoms at rest. Vzz is the tensor's principal value of largest size. A coupling is the size of eQVzz/h, for the isotope's tabulated quadrupole moment Q (Stone, IAEA, INDC(NDS)-0833, 2021). A site's number counts its element's sites in the structure's order.", "Spin–orbit coupling is left out, which can move the gradients at and beside Au. In our tests it moved some heavy elements' by next to nothing, and Bi's in Bi₂Se₃ by over half."], "caution": "Some of these results are doubtful; see the notes after them.", "structure": {"cell": {"a": 6.289, "b": 13.641, "c": 6.263}, "sites": [["Sc", "4c", 0, 0.0814, 0.25], ["Sc", "4c", 0, 0.4173, 0.25], ["Sc", "8d", 0.25, 0.25, 0], ["Au", "4c", 0, 0.8859, 0.25], ["Ge", "4c", 0, 0.6198, 0.25], ["C", "4c", 0, 0.2503, 0.25]], "relaxed_in": "r²SCAN", "starting_structure": "a calculated one from the Alexandria database"}, "values": {"sites": {"Sc1": {"Vzz_1e21_V_per_m2": -5.42, "asymmetry": 0.43, "isotope": "45Sc", "quadrupole_coupling_size_MHz": 28.9, "highest_NQR_line_MHz": 6.06}, "Sc2": {"Vzz_1e21_V_per_m2": -6.51, "asymmetry": 0.35, "isotope": "45Sc", "quadrupole_coupling_size_MHz": 34.6, "highest_NQR_line_MHz": 7.33}, "Sc3": {"Vzz_1e21_V_per_m2": -10.6, "asymmetry": 0.22, "isotope": "45Sc", "quadrupole_coupling_size_MHz": 56.4, "highest_NQR_line_MHz": 12.0}, "Au": {"Vzz_1e21_V_per_m2": 48.1, "asymmetry": 0.14, "Vzz_axis": "along b (towards a neighbouring Sc)", "isotope": "197Au", "quadrupole_coupling_size_MHz": 636, "highest_NQR_line_MHz": 319}, "Ge": {"Vzz_1e21_V_per_m2": -2.63, "asymmetry": 0.31, "isotope": "73Ge", "quadrupole_coupling_size_MHz": 12.4, "highest_NQR_line_MHz": 2.06}, "C": {"Vzz_1e21_V_per_m2": 0.48, "asymmetry": 0.08}}}, "ground_state": {"method": "r²SCAN", "program": "dft", "energy_above_hull_meV_per_atom": 81, "magnetic_order": "none"}, "notes_on_the_results": {"notes": ["By Löwdin's projections in the DFT code, Au's d orbitals hold 9.59 electrons, and dxy + dx²−y² − (dxz + dyz)/2 − dz² is +0.02, with z along the axis of Vzz. These counts move charge from anions to cations, so they compare only between sites with like neighbours, and to about 0.03 electron. A positive imbalance makes Vzz more positive, but uneven p orbitals, which aren't counted, often outweigh it.", "The gradient at Au is less sure than the known error says. Those of linear gold(I) were 11 to 38% too small, and those of square-planar gold(III) up to 1.9 mm/s off, most of all where the measured one is near zero.", "At Sc1, Sc2, Sc3, Ge and C, a coarser mesh of k-points may change the gradient by up to a quarter, or by 0.04 × 10²¹ V/m² where it is small."]}, "run_times": {"this_property": ["r²SCAN single point with electric field gradients (14 atoms, 720 k-points): 82 s on 4 vCPUs (Intel Xeon).", "r²SCAN single point with electric field gradients on a coarser k-mesh as a check (14 atoms, 320 k-points): 40 s on 4 vCPUs (Intel Xeon).", "r²SCAN single point (14 atoms, 320 k-points): 18 s on 16 vCPUs (Intel Xeon).", "Together these used 13 vCPU-minutes."]}}